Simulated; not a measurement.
{"formula": "CrRh2Ir", "space_group": "P4/mmm", "property": "plasma frequency and Fermi velocity", "method": {"name": "r²SCAN", "program": "The DFT code and BoltzTraP2 26.3.1", "known_error": "In our tests on 28 metals, its plasma frequencies missed the measured ones by 13% in the median and were mostly too high, most of all in the magnets Fe and FeSn, at 1.7 and 2.6 times the measured."}, "notes": ["BoltzTraP2 interpolated the bands from 405 irreducible k-points. The sums over the Fermi surface are at 300 K, without spin–orbit coupling. The plasma frequency is Drude's, unscreened. All electrons are taken to have one mean free path λ, which isn't calculated. Correlations that make electrons heavier are left out.", "These are the figures of the magnetic order that is given, and can change much with that order.", "The remaining notes are on the crystal's structure and ground state.", "r²SCAN puts the magnetic metals Cr, Fe and Co too low in energy beside many of their compounds, so one that has been made can seem unstable, most of all where that element is among its competing phases.", "r²SCAN can give a metal moments that are too large, or that the real one lacks, and can choose the wrong order."], "caution": "The crystal's structure or ground state is in some doubt; see the notes after the results.", "structure": {"cell": {"a": 3.785, "c": 3.807}, "sites": [["Cr", "1a", 0, 0, 0], ["Rh", "2e", 0, 0.5, 0.5], ["Ir", "1c", 0.5, 0.5, 0]], "relaxed_in": "r²SCAN", "starting_structure": "a calculated one from the Open Quantum Materials Database"}, "values": {"plasma_frequency_eV": 6.76, "rms_fermi_velocity_1e5_m_per_s": 5.03, "resistivity_times_mean_free_path_1e-16_ohm_m2": 6.01, "lowest_plasma_frequency_eV": 6.75, "highest_plasma_frequency_eV": 6.77, "resistivity_times_mean_free_path_along_best_axis_1e-16_ohm_m2": 5.99, "resistivity_times_mean_free_path_along_worst_axis_1e-16_ohm_m2": 6.04}, "ground_state": {"method": "r²SCAN", "program": "dft", "energy_above_hull_meV_per_atom": 6, "magnetic_order": "antiferromagnetic", "kind_of_order_is_decided_in_this_method": false}, "notes_on_the_results": {"notes": ["The plasma frequency is 6.75 eV in the ab plane and 6.77 along c, with a root mean square of 6.76. On their own k-mesh, these sums have 0.94 states per eV and atom at the Fermi level.", "The resistivity times λ is 5.99 × 10⁻¹⁶ Ω m² in the ab plane and 6.04 along c, with a harmonic mean of 6.01.", "The remaining notes are on the crystal's structure and ground state.", "The magnetic order is undecided, since the lowest states are too close to rank with confidence."]}, "run_times": {"this_property": ["r²SCAN single point with band energies, 5 runs (8 atoms, 2,025 k-points, spin-polarised): from 13 s (bands at 75 k-points) to 28 s (bands at 320 k-points) on 16 vCPUs (AMD EPYC), summing to 1.9 min.", "BoltzTraP2, band interpolation and Boltzmann transport, 3 runs (8 atoms, 26 bands): from 27 s (75 irreducible k-points) to 33 s (405 irreducible k-points) on 4 vCPUs (AMD EPYC), summing to 91 s.", "Together these used 37 vCPU-minutes."]}}